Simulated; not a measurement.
{"material": "amorphous SiO₂/largely crystalline HfO₂ with an oxide layer of 75% Sm and 25% Ta", "family": "dipole layers between amorphous silica and largely crystalline hafnia", "design": {"dopant": "Sm", "codopant": "Ta", "share": 25}, "added_cations_1e14_per_cm2": {"Sm": 5.44, "Ta": 1.81}, "method": "Learned potentials made this structure. NEP89 quenched the two films, and PET-MAD relaxed them, and then, with every mass set to 25 u, melted the middle of the stack at 5000 K, held it at 3200 K for 4.5 ps, cooled it to 1400 K in 9 ps and then to 100 K, and relaxed it. r²SCAN in our DFT code at 500 eV (PAW, Γ point, dipole correction) then relaxed it for up to 12 steps, towards 0.12 eV/Å. Atoms tagged 0 stayed where the potentials put them, and those tagged 2 moved as one body. The undoped stacks' and crystalline oxides' values were calculated beforehand in our DFT code, with the same PAW files. A threshold shift is the vacuum step of a blank, which is the same stack with a layer of HfO₂, less this stack's. The learned potential is poor for open 4f shells, so it melted Y in place of Sm, and only the DFT relaxation tells the two apart. There Sm is trivalent, with its 4f electrons held in the core, so their levels are left out of the gap.", "check_against_measurements": "This method missed its check: for six elements, differences between mean shifts were 0.32 V off, where 0.25 was allowed and predicting no change gives 0.44. That supports a large change's direction, and not its size. The other quantities are unchecked. No measured shift was compared for Sm.", "limits": "There is no silicon channel, gate metal or fixed charge, and the layer was put at the interface by hand. The potentials have no explicit long-range electrostatics. PET-MAD's energies favour large dipoles more than r²SCAN's do, so it probably exaggerates differences between layers. The slab's free faces can set its gap. The melt's height is fixed by an assumed volume for each oxide, which the added thickness mostly repeats.", "note": "This is one small glass. Its step scatters from glass to glass by 0.6 to 1.2 V, depending on the layer, so only the mean of many is a prediction. A state's shares are as our DFT code divides it among the atoms, and another division would give other shares.", "caution": "Some of these results are doubtful; see the notes after them.", "zero_of_the_shifts": "The blank only adds HfO₂ to HfO₂, which should shift nothing, yet its vacuum step lies 0.26 ± 0.05 V from that of the stack with no layer, for an unknown cause. So the zero of these shifts is unsure by about that much, and those from the blank were mostly more negative than the measured ones.", "threshold_shift_of_all_cells_V": {"mean": -0.351, "standard_error": 0.07, "cells": 128, "mean_from_the_stack_with_no_layer": -0.087}, "r2SCAN": {"vacuum_step_hafnia_less_silica_eV": -0.953, "slab_gap_eV": 4.08, "highest_filled_state_shares": {"O": 0.95, "Si": 0.0, "Hf": 0.05, "Sm": 0.0, "Ta": 0.0}, "lowest_empty_state_shares": {"O": 0.45, "Si": 0.02, "Hf": 0.45, "Sm": 0.07, "Ta": 0.0}, "threshold_shift_V": -0.691, "largest_force_left_eV_per_angstrom": 0.078, "dopants": {"Sm": {"effective_coordination_number": 4.96, "oxygen_bond_angstrom": 2.305, "share_of_its_oxygens_on_Si": 0.38, "share_of_its_oxygens_on_Hf": 0.54}, "Ta": {"effective_coordination_number": 5.74, "oxygen_bond_angstrom": 1.98, "share_of_its_oxygens_on_Si": 0.08, "share_of_its_oxygens_on_Hf": 0.75}}, "Si_O_Si_bridges": 40, "oxygens_on_one_Si": 15, "O_O_bonds": 0}, "structure_from_the_learned_potentials": {"cell_angstrom": [10.5, 10.5, 29.0], "elements": "O Si Si O O Si Si O O Si O O Si O O O O O Si O O O O O O O O O Si O O Si O O O Si Si O O O Si O O O Si O O Si O O Si Si Si O Si O O O O Si O O Si Si Si O Si Si O O O O O O Hf O Hf Hf O O O O Hf Hf O Hf O O O O O O Hf Hf O O Hf Hf O O Hf O O Hf Hf O O O O Hf Hf O O Hf O O Hf O O O O O Hf O O Hf O Hf O Hf O O O O Hf O O O Hf O O O O Hf O O O Sm Sm O O O Sm Ta O O Ta O O Sm O O Sm O O Sm", "tags": "0111010000010110100011110101010100000000111101111010001110010101110110011122112221212211122212112211221222211112112111221212121112222212112211211111111111111111111111", "positions_angstrom": [[0.079, 10.281, 7.447], [8.566, 2.243, 15.533], [7.237, 6.273, 11.804], [0.948, 3.554, 9.576], [1.404, 2.57, 7.244], [6.682, 2.76, 8.876], [5.028, 10.358, 6.812], [2.867, 2.865, 5.133], [10.083, 4.404, 7.467], [9.795, 4.608, 5.856], [2.537, 8.238, 8.216], [8.22, 2.945, 17.02], [1.362, 2.436, 5.622], [7.04, 7.051, 13.198], [4.301, 0.281, 10.671], [9.0, 10.304, 5.288], [7.884, 7.305, 10.711], [5.268, 10.115, 8.391], [1.043, 3.939, 8.043], [8.203, 4.44, 5.504], [8.594, 9.194, 8.984], [5.748, 5.923, 11.237], [0.343, 2.716, 12.01], [0.729, 9.06, 9.855], [4.459, 1.349, 6.508], [1.031, 10.487, 12.122], [0.972, 0.906, 5.232], [4.82, 8.104, 9.972], [0.024, 10.211, 5.81], [1.761, 4.804, 11.717], [4.045, 9.175, 6.279], [4.444, 1.903, 10.882], [6.815, 3.069, 7.288], [0.403, 8.743, 5.289], [2.076, 5.134, 7.648], [9.358, 0.05, 8.5], [3.682, 5.298, 7.87], [0.218, 3.483, 5.095], [10.279, 6.094, 5.406], [7.656, 1.917, 5.169], [4.474, 6.624, 10.553], [9.184, 9.48, 11.534], [8.084, 4.928, 12.018], [2.922, 2.512, 11.014], [0.621, 7.326, 6.029], [4.049, 5.516, 9.421], [7.441, 2.52, 14.35], [5.226, 9.663, 9.945], [6.69, 9.741, 10.655], [2.228, 7.192, 5.818], [0.085, 10.118, 10.908], [4.264, 2.882, 5.979], [7.805, 0.562, 6.033], [8.265, 0.832, 7.578], [3.324, 4.886, 15.177], [5.224, 2.437, 9.453], [7.82, 2.836, 9.924], [6.435, 10.212, 6.029], [4.238, 3.925, 7.237], [1.684, 6.391, 11.456], [4.31, 6.599, 7.117], [1.208, 6.558, 9.892], [3.308, 7.849, 6.827], [1.509, 3.366, 11.068], [1.12, 7.826, 8.9], [9.967, 0.763, 9.84], [7.058, 3.302, 5.717], [8.068, 8.884, 10.504], [3.249, 6.878, 11.56], [5.545, 3.432, 5.1], [0.199, 7.421, 7.613], [3.15, 3.761, 14.021], [5.372, 5.58, 18.314], [7.196, 3.052, 19.56], [4.214, 3.763, 22.379], [0.332, 3.765, 23.854], [4.789, 7.44, 17.837], [3.118, 10.022, 18.79], [5.63, 5.518, 21.896], [3.1, 5.512, 22.091], [2.774, 0.261, 23.902], [2.198, 6.104, 15.371], [6.878, 2.012, 23.48], [6.452, 6.889, 15.037], [8.351, 5.513, 22.092], [6.879, 9.011, 23.48], [3.085, 1.989, 18.918], [5.393, 8.351, 15.914], [4.582, 0.293, 20.245], [8.023, 7.261, 23.903], [5.583, 3.766, 23.851], [5.627, 2.015, 21.894], [5.308, 2.13, 19.592], [1.629, 9.01, 23.481], [9.951, 2.711, 14.841], [9.83, 7.303, 20.225], [1.629, 5.511, 23.482], [4.216, 7.263, 22.381], [3.003, 6.23, 18.104], [0.513, 8.364, 16.015], [1.629, 2.012, 23.48], [0.333, 0.265, 23.853], [1.606, 0.146, 20.061], [9.466, 3.762, 22.38], [9.465, 7.264, 22.38], [0.332, 7.267, 23.856], [0.378, 2.016, 21.896], [0.525, 0.226, 14.798], [3.152, 3.993, 16.522], [6.864, 9.885, 16.631], [6.979, 4.411, 17.92], [3.101, 9.012, 22.092], [0.285, 6.193, 17.802], [10.37, 5.33, 19.63], [8.024, 0.261, 23.902], [1.634, 4.186, 19.353], [0.2, 10.396, 16.68], [4.396, 3.737, 20.29], [2.774, 7.259, 23.904], [3.1, 2.014, 22.09], [7.421, 5.729, 16.335], [8.35, 9.013, 22.091], [0.086, 9.178, 19.787], [2.775, 3.762, 23.905], [5.677, 0.364, 15.29], [9.464, 0.263, 22.378], [7.07, 0.563, 18.596], [8.644, 1.802, 18.943], [9.34, 0.335, 20.277], [4.214, 0.263, 22.379], [5.582, 0.267, 23.852], [0.38, 5.517, 21.897], [8.351, 2.014, 22.09], [5.582, 7.266, 23.855], [3.559, 4.263, 18.426], [0.379, 9.016, 21.896], [3.318, 1.148, 14.699], [0.784, 7.195, 12.471], [6.879, 5.511, 23.481], [5.629, 9.016, 21.897], [6.787, 8.18, 18.176], [9.806, 3.392, 20.108], [8.025, 3.761, 23.904], [1.229, 2.159, 19.752], [1.564, 8.538, 18.655], [5.359, 2.259, 12.15], [4.34, 8.314, 19.537], [8.516, 2.958, 12.17], [5.087, 2.374, 14.291], [5.318, 3.077, 17.817], [8.602, 0.654, 16.115], [4.825, 5.574, 15.084], [8.776, 7.251, 17.412], [1.726, 7.132, 16.925], [4.85, 10.153, 17.608], [9.5, 9.321, 18.049], [3.838, 10.061, 15.683], [2.258, 0.131, 16.943], [7.882, 8.361, 15.725], [1.364, 2.056, 13.97], [3.171, 9.012, 14.332], [0.084, 1.55, 18.156], [1.137, 8.874, 13.722], [3.206, 8.382, 16.881], [8.51, 5.416, 18.798], [6.314, 9.406, 19.868]]}, "structure_after_r2SCAN": {"cell_angstrom": [10.5, 10.5, 29.0], "elements": "O Si Si O O Si Si O O Si O O Si O O O O O Si O O O O O O O O O Si O O Si O O O Si Si O O O Si O O O Si O O Si O O Si Si Si O Si O O O O Si O O Si Si Si O Si Si O O O O O O Hf O Hf Hf O O O O Hf Hf O Hf O O O O O O Hf Hf O O Hf Hf O O Hf O O Hf Hf O O O O Hf Hf O O Hf O O Hf O O O O O Hf O O Hf O Hf O Hf O O O O Hf O O O Hf O O O O Hf O O O Sm Sm O O O Sm Ta O O Ta O O Sm O O Sm O O Sm", "tags": "0111010000010110100011110101010100000000111101111010001110010101110110011122112221212211122212112211221222211112112111221212121112222212112211211111111111111111111111", "positions_angstrom": [[0.079, 10.281, 7.447], [8.696, 2.189, 15.485], [7.274, 6.25, 11.709], [0.957, 3.517, 9.554], [1.404, 2.57, 7.244], [6.669, 2.722, 8.86], [5.028, 10.358, 6.812], [2.867, 2.865, 5.133], [10.083, 4.404, 7.467], [9.795, 4.608, 5.856], [2.537, 8.238, 8.216], [8.39, 2.883, 16.967], [1.362, 2.436, 5.622], [7.133, 7.1, 13.064], [4.34, 0.238, 10.697], [9.0, 10.304, 5.288], [7.922, 7.24, 10.578], [5.268, 10.115, 8.391], [1.043, 3.939, 8.043], [8.203, 4.44, 5.504], [8.606, 9.181, 8.943], [5.752, 5.924, 11.216], [0.379, 2.668, 11.931], [0.733, 9.024, 9.846], [4.459, 1.349, 6.508], [1.069, 10.447, 12.08], [0.972, 0.906, 5.232], [4.804, 8.082, 9.943], [0.024, 10.211, 5.81], [1.857, 4.738, 11.647], [4.045, 9.175, 6.279], [4.48, 1.861, 10.886], [6.815, 3.069, 7.288], [0.403, 8.743, 5.289], [2.076, 5.134, 7.648], [9.358, 0.05, 8.5], [3.682, 5.298, 7.87], [0.218, 3.483, 5.095], [10.279, 6.094, 5.406], [7.656, 1.917, 5.169], [4.467, 6.614, 10.549], [9.196, 9.424, 11.496], [8.085, 4.896, 11.944], [2.943, 2.43, 10.994], [0.621, 7.326, 6.029], [4.04, 5.503, 9.421], [7.561, 2.493, 14.335], [5.243, 9.63, 9.936], [6.713, 9.676, 10.63], [2.228, 7.192, 5.818], [0.092, 10.08, 10.894], [4.264, 2.882, 5.979], [7.805, 0.562, 6.033], [8.265, 0.832, 7.578], [3.443, 4.896, 15.042], [5.215, 2.399, 9.44], [7.824, 2.757, 9.881], [6.435, 10.212, 6.029], [4.238, 3.925, 7.237], [1.686, 6.313, 11.409], [4.31, 6.599, 7.117], [1.229, 6.511, 9.848], [3.308, 7.849, 6.827], [1.553, 3.309, 11.018], [1.129, 7.8, 8.893], [9.969, 0.739, 9.847], [7.058, 3.302, 5.717], [8.091, 8.829, 10.453], [3.227, 6.88, 11.547], [5.545, 3.432, 5.1], [0.199, 7.421, 7.613], [3.191, 3.788, 13.89], [5.555, 5.479, 18.309], [7.325, 2.994, 19.458], [4.362, 3.646, 22.247], [0.48, 3.649, 23.721], [5.02, 7.326, 17.769], [3.332, 9.87, 18.701], [5.777, 5.401, 21.764], [3.247, 5.396, 21.959], [2.922, 0.145, 23.77], [2.355, 6.127, 15.282], [7.025, 1.896, 23.347], [6.577, 6.872, 14.905], [8.499, 5.397, 21.959], [7.026, 8.895, 23.347], [3.257, 1.899, 18.772], [5.531, 8.274, 15.856], [4.77, 0.172, 20.122], [8.171, 7.145, 23.771], [5.73, 3.649, 23.719], [5.774, 1.899, 21.762], [5.465, 1.988, 19.408], [1.776, 8.894, 23.349], [10.067, 2.677, 14.807], [9.947, 7.211, 20.093], [1.776, 5.395, 23.35], [4.363, 7.147, 22.248], [3.228, 6.124, 17.985], [0.644, 8.269, 16.001], [1.776, 1.896, 23.347], [0.48, 0.149, 23.72], [1.754, 0.04, 19.91], [9.613, 3.646, 22.247], [9.612, 7.148, 22.247], [0.48, 7.151, 23.723], [0.525, 1.9, 21.764], [0.61, 0.139, 14.733], [3.371, 3.952, 16.366], [7.005, 9.838, 16.505], [7.135, 4.349, 17.831], [3.248, 8.895, 21.959], [0.534, 6.046, 17.72], [10.535, 5.223, 19.525], [8.172, 0.145, 23.77], [1.807, 4.091, 19.245], [0.352, 10.348, 16.606], [4.555, 3.602, 20.153], [2.921, 7.143, 23.772], [3.248, 1.898, 21.958], [7.488, 5.657, 16.2], [8.498, 8.897, 21.959], [0.249, 9.076, 19.678], [2.922, 3.646, 23.773], [5.824, 0.28, 15.162], [9.612, 0.147, 22.246], [7.199, 0.556, 18.466], [8.798, 1.769, 18.856], [9.382, 0.18, 20.157], [4.361, 0.147, 22.246], [5.73, 0.151, 23.72], [0.527, 5.401, 21.765], [8.498, 1.898, 21.957], [5.729, 7.15, 23.723], [3.732, 4.157, 18.312], [0.526, 8.9, 21.763], [3.443, 1.108, 14.71], [0.714, 7.041, 12.41], [7.027, 5.395, 23.349], [5.777, 8.9, 21.764], [6.993, 8.129, 18.02], [9.96, 3.29, 19.999], [8.172, 3.645, 23.772], [1.429, 2.064, 19.634], [1.742, 8.337, 18.637], [5.404, 2.248, 12.132], [4.597, 8.226, 19.427], [8.549, 2.86, 12.127], [5.189, 2.464, 14.365], [5.487, 2.99, 17.638], [8.718, 0.604, 16.035], [4.961, 5.531, 14.897], [9.028, 7.158, 17.192], [1.925, 7.083, 16.913], [4.991, 10.192, 17.473], [9.661, 9.267, 17.964], [4.002, 10.016, 15.624], [2.371, 0.021, 16.889], [8.009, 8.337, 15.533], [1.482, 2.019, 13.87], [3.378, 8.925, 14.283], [0.233, 1.489, 18.07], [1.292, 8.728, 13.674], [3.409, 8.358, 16.912], [8.712, 5.307, 18.64], [6.788, 9.317, 19.836]]}, "notes_on_the_results": {"known_limit": "Where our DFT code holds a lanthanide's 4f shell in the core, it uses pslibrary's PAW files with an added f projector. That projector was set by agreement with VASP, so a repeat in VASP isn't wholly independent. "}, "run_times": ["melt and quench of 2 cells with the learned potential PET-MAD, 64 runs (166 atoms): 3,091 to 5,809 s each on 4 vCPUs (AMD EPYC, Intel Xeon).", "r²SCAN relaxation in our DFT code, 128 runs (166 atoms): 147 to 1,119 s each on 16 vCPUs (AMD EPYC, Intel Xeon).", "HSE06 single point in our DFT code, 4 runs (166 atoms): 480 to 665 s each on 16 vCPUs (AMD EPYC)."]}